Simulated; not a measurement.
{"formula": "NaTlUCl6", "space_group": "P-31c", "property": "effective masses", "method": {"name": "r²SCAN+U without spin–orbit coupling or phonons, as the bare bands' conductivity masses, averaged over each edge's carriers at 300 K", "program": "The DFT code and BoltzTraP2 26.3.1"}, "notes": ["A carrier's mass is the harmonic mean over directions.", "The distance to the next band is the least at one k-point, among the states within 0.1 eV of the edge.", "A density-of-states mass is that of one band with both spins which would hold as many carriers.", "Spin–orbit coupling splits a degenerate valence top, and can make the holes' density-of-states mass lighter.", "The moments are held in their order, which a real crystal may have lost at 300 K. Another order, even of nearly the same energy, can halve or double a heavy mass.", "These masses can depend strongly on the U, and with the same U two codes differed by a quarter in one of our tests. Real carriers in such a crystal may hop as small polarons, which are left out.", "In reality an actinide's 5f bands are much changed by spin–orbit coupling and by correlation, which are left out, so the figures for any edge that is made of them are only a rough guide.", "Coordinates of k are in the reciprocal axes of the conventional cell.", "The remaining notes are on the crystal's structure and ground state.", "The ground state's moments on uranium are the spins alone, without the orbital moments that spin–orbit coupling brings. The real moments on uranium, and their order, may be quite different, or they may vanish.", "In our tests on UO₂, CeO₂ and CeF₃, the gap in r²SCAN+U was about 1 to 3 eV too narrow (against the measured gaps in Chen and Kaltsoyannis, J. Phys. Chem. C 126, 11426, 2022; Lukens et al., Chemical Science, 2023; and Itoh et al., Journal of Luminescence, 2009).", "With spin–orbit coupling a gap in r²SCAN+U is usually too narrow, so it needn't be nearer the real one than the gap without.", "r²SCAN+U can choose the wrong magnetic order, or give one to a crystal that really has none."], "caution": "Some of these results are doubtful; see the notes after them.", "structure": {"cell": {"a": 7.1, "c": 13.579}, "sites": [["Na", "2c", "1/3", "2/3", 0.25], ["Tl", "2b", 0, 0, 0], ["U", "2d", "2/3", "1/3", 0.25], ["Cl", "12i", 0.0177, 0.377, 0.6374]], "relaxed_in": "r²SCAN+U (U = 1 eV on uranium)", "starting_structure": "a calculated one from the Alexandria database"}, "values": {"electron_mass_mₑ": 32, "electron_masses_by_direction_mₑ": {"in the ab plane": 30, "along c": 38}, "electron_density_of_states_mass_mₑ": 17, "effective_density_of_conduction_states_at_300_K_per_cm3": 1.8e+21, "conduction_bottom_at": "near k = (0.5, −0.22, 0.11)", "distance_to_the_next_conduction_band_of_its_spin_eV": 0.0, "distance_to_the_conduction_bottom_of_the_other_spin_eV": 0.92, "hole_mass_mₑ": 14, "hole_masses_by_direction_mₑ": {"in the ab plane": 10, "along c": 37}, "hole_density_of_states_mass_mₑ": 6.6, "effective_density_of_valence_states_at_300_K_per_cm3": 4.3e+20, "valence_top_at": "A", "distance_to_the_next_valence_band_of_its_spin_eV": 0.0, "distance_to_the_valence_top_of_the_other_spin_eV": 0.76}, "ground_state": {"method": "r²SCAN+U", "program": "dft", "energy_above_hull_meV_per_atom": 3, "magnetic_order": "ferromagnetic", "kind_of_order_is_decided_in_this_method": false}, "notes_on_the_results": {"notes": ["Two bands of one spin meet at the valence top, to within 5 meV.", "HSE06 puts the conduction bottom at M, so the electrons' masses may differ from these.", "HSE06 puts the valence top at Γ, so the holes' masses may differ from these.", "The gap of these bands, 1.84 eV, is well under HSE06's, 3.22, so their edges may be other states than the real ones, or have other shapes.", "The interpolation failed our checks on a uniform k-mesh of 108 points, so these masses are from one of 320, with any finer points near the band edges.", "The remaining notes are on the crystal's structure and ground state.", "The magnetic order is undecided, since the lowest states are too close to rank with confidence. The spins lie 7.1 Å or more apart and hardly couple, so they would be paramagnetic at all but the lowest temperatures.", "The gap depends on the order: in r²SCAN+U and on the same k-points, another state, with opposed spins and no net moment, has a gap that is 0.06 eV wider."], "on_the_method": {"known_error": "We have no test on magnets or on bands as narrow as its electrons' and holes', whose masses depend strongly on the functional and the U, and whose real carriers often hop as small polarons."}}, "run_times": {"this_property": ["r²SCAN+U single point with band energies, 10 runs (18 atoms, 75 k-points, spin-polarised): from 26 s (bands at 1 k-point) to 3.5 min (bands at 320 k-points) on 16 vCPUs, summing to 16 min.", "BoltzTraP2, band interpolation and Boltzmann transport, 2 runs (18 atoms, 8 bands): 3 s (40 irreducible k-points) and 4 s (99 irreducible k-points) on 4 vCPUs (AMD EPYC).", "Together these used 4.3 vCPU-hours."]}}